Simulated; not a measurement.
{"formula": "PrRu4P12", "space_group": "Im-3", "property": "the elastic constants, and the bulk, shear and Young's moduli", "method": {"name": "small strains, starting from the crystal as relaxed in PBE+D3", "program": "our DFT code", "run_in": "PBE+D3", "as_run": ["Our DFT code strained the relaxed crystal, in PBE+D3."], "in_general": "The cell is strained slightly along each independent direction, its atoms are relaxed, and the elastic constants are read from the stresses, in the ground state's own method and magnetic order. The moduli are Hill's means for a dense polycrystal at 0 K. They say how a perfect crystal gives at first, and nothing of when it yields or breaks. Our DFT code, VASP or ABINIT gives the forces and stresses, and our own scripts fit the constants to them. Outside our DFT code they also relax the atoms, and they correct VASP's stress for its cutoff.", "caveats": ["Our PAW files hold the 4f electrons of Pr in the core, as those of a trivalent ion, so its 4f moments and levels are left out unless a method treats that shell by name."]}, "notes": ["Our DFT code strained the relaxed crystal, in PBE+D3."], "structure": {"cell": {"a": 8.021}, "sites": [["Pr", "2a", 0, 0, 0], ["Ru", "8c", 0.25, 0.25, 0.25], ["P", "24g", 0, 0.1441, 0.3581]], "relaxed_in": "PBE+D3", "starting_structure": "a calculated one from the Materials Project"}, "values": {"bulk_modulus_in_GPa": 178, "shear_modulus_in_GPa": 106, "Young's_modulus_in_GPa": 264}, "notes_on_the_results": {"notes": ["Elastic constants in GPa (atoms relaxed under strains of about 2%): C₁₁ = 316, C₁₂ = 108, C₄₄ = 107.", "A polycrystal, by Hill's mean: bulk modulus 178 GPa, shear modulus 106 GPa, Young's modulus 264 GPa, Poisson's ratio 0.25."]}, "run_times": {"this_calculation": ["Our DFT code, PBE+D3 relaxation in a fixed cell for the elastic constants, 2 runs (17 atoms, 10×10×10 k-mesh): 56 s (5 steps) and 62 s (4 steps) on 16 vCPUs (AMD EPYC)."]}}